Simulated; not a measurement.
{"formula": "Hg3AsS4Br", "space_group": "P6_3mc", "property": "relaxed structure and ground state", "method": {"name": "PBEsol", "program": "VASP 6.6.1", "in_general": "The crystal is relaxed with density functional theory in VASP, a plane-wave PAW code, using PBEsol, a GGA functional, with spin. DFT starts from a learned potential's guess (PET-MAD or PET-OMat) where that lies near the starting structure, and from the starting structure too where the guess goes far. A few collinear magnetic orders are tried wherever a moment survives, and the relaxation keeps the starting symmetry unless such an order lowers it. All this is at 0 K, for perfectly ordered crystals, without zero-point energy, spin–orbit coupling, a Hubbard U or long-range dispersion forces. VASP gives the energies, forces and stresses, and our own optimiser moves the atoms and the cell, with the stress corrected for the finite cutoff."}, "values": {"volume_Å3_per_atom": 24.78, "density_g_per_cm3": 6.59, "formation_energy_eV_per_atom": -0.233, "band_gap_eV": 1.42, "least_direct_gap_eV": 1.67, "magnetic_order": "none"}, "structure": {"cell": {"a": 7.441, "c": 9.304}, "sites": [["Hg", "6c", 0.496, 0.504, 0], ["As", "2a", 0, 0, 0.0161], ["S", "2b", "1/3", "2/3", 0.1385], ["S", "6c", 0.1496, 0.8504, 0.3837], ["Br", "2b", "1/3", "2/3", 0.7195]], "relaxed_in": "PBEsol", "starting_structure": "a measured one from the Crystallography Open Database", "before_relaxation": {"space_group": "P6_3mc", "cell": {"a": 7.43, "c": 9.364}, "sites": [["Hg", "6c", 0.4954, 0.5046, 0], ["As", "2a", 0, 0, 0.018], ["S", "2b", "1/3", "2/3", 0.137], ["S", "6c", 0.1488, 0.8512, 0.3852], ["Br", "2b", "1/3", "2/3", 0.7216]]}}, "measured": ["Measured at an unlisted temperature: a = 7.430 Å and c = 9.364 Å (Inorganic Chemistry, 2000; COD 4321634). The relaxed volume is 0.3% smaller. In the measured cell, the relaxed fractional coordinates put every atom within 0.03 Å of its measured place."], "notes_on_the_results": {"notes": ["Relaxed Hg₃AsS₄Br: space group P6_3mc, 18 atoms in the primitive cell, 24.78 Å³ per atom, 6.59 g/cm³", "Neighbours: Hg has 3 S (1 at 2.46 and 2 at 2.53 Å) and 2 Br at 3.00 and 3.35 Å. As has 3 S at 2.29 Å [AsS₃ trigonal pyramid]. S1 has 3 Hg at 2.46 Å. S2 has 1 As at 2.29 Å and 2 Hg at 2.53 Å. Br has 6 Hg (3 at 3.00 and 3 at 3.35 Å). The shortest Hg–Hg distance is 3.63 Å and Hg–As 3.72 Å.", "Formation energy: −0.233 eV per atom, from solid Hg (space group R-3m), grey As (space group R-3m), orthorhombic S₈ (space group Fddd) and solid Br₂ (space group Cmce).", "Magnetism: no moments survive from a start with parallel spins.", "Band gap (PBEsol): 1.42 eV, indirect, from a point near k = (0.22, 0.21, 0) to a point near k = (0, 0, 0.27). The least direct gap is 1.67 eV, at Γ. Here k is in the reciprocal axes of the conventional cell."]}, "run_times": {"this_calculation": ["The learned potential PET-MAD, first guess at the structure, which DFT may not use (18 atoms): 10 s on 4 vCPUs (AMD EPYC).", "VASP, PBEsol single point (18 atoms, 18 k-points, spin-polarised, light settings): 82 s on 32 vCPUs (AMD EPYC).", "The learned potential PET-OMat, finite-difference Hessian to precondition DFT's relaxation, 2 runs (18 atoms): 10 to 14 s each on 4 vCPUs (AMD EPYC).", "VASP, PBEsol relaxation, 2 runs (18 atoms): 5.2 min (18 k-points, 5 steps) and 5.3 min (4×4×4 k-mesh, 3 steps) on 32 vCPUs (Intel Xeon).", "VASP, PBEsol single point with band energies (18 atoms, 3×3×3 k-mesh, bands at 72 k-points): 2.9 min on 32 vCPUs (Intel Xeon).", "Together these used 7.9 vCPU-hours."]}}